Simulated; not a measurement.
{"step": "CH2CCH* + O* → CHCCH* + OH*", "face": "Mo(321)", "about": "Part of a network of reactions for the thermal atomic layer deposition of Mo on itself. The slab was cut from the crystal at rev-vdW-DF2's lattice (a = 3.149 Å), and is 8.2 Å thick, with its lowest 45% of atoms held. It has narrow (110) terraces, between close-packed steps. In rev-vdW-DF2's tests of this slab with Cl, CO and an adatom, a finer k-mesh than the energies' moved an energy of adsorption by up to 0.02 eV (0.9%), a wider cell (where the site was the same) by 0.010 eV (0.5%), and more held layers by 0.007 eV (0.4%), where the percentages are of those energies' mean size.", "method": "Plane-wave PAW DFT in our DFT code. rev-vdW-DF2 made the structures and vibrations, from starts that learned potentials proposed, and r²SCAN+rVV10, optB88-vdW and RPBE are single points on those structures. optB88-vdW is close kin to rev-vdW-DF2, so their agreement shows little, and RPBE has no dispersion, so it binds large fragments too weakly. A star marks what is adsorbed. Each fragment is alone in its cell on a clean face, where a film that grows is crowded and rough. Energies are electronic, with no zero-point energy unless they say so. The slab is Mo66, with its lowest 30 atoms held, in a cell of 1.11 nm² by 25 Å, with a dipole correction. Its k-mesh is 2×2 shifted for structures and 3×3 for energies, which are extrapolated from a Gaussian smearing of 0.2 eV. Each energy had a search for lower electronic states. rev-vdW-DF2's also tested for a magnet, and the other methods have spin only where it found one. Wavenumbers are with the slab held still, so by the reduced mass the stretch of a bond to one of its atoms is too low, by up to about half where that atom is much the lighter. Reactants and products are each at their lowest found, and apart, from runs that aren't among those timed here. Atoms count as bonded within 1.22 times the sum of their covalent radii plus 0.1 Å, and hollows of different stacking aren't told apart.", "search": "The learned potential PET-MAD began 18 scans and 40 guesses with the bonds half made, and refined the lowest, which it also tried at 24 other places. Another learned potential climbed from 32 copies of the lowest tops. DFT tried 4 of the lowest paths, and a lower one may exist. Moves between sites and conformers are taken to be faster than the step. One calculator jumped between all these structures, which is the likely cause of any warning on its trajectory's energy.", "known_errors": ["Against 15 barriers of small molecules on Ru, Rh, Ir and NiAl, derived from measurements (three are those of functionals that match molecular beams, one of them RPBE), the mean absolute error was 0.41 eV (46% of the mean size) in rev-vdW-DF2, 0.50 (55%) in r²SCAN+rVV10, 0.35 (39%) in optB88-vdW and 0.16 (18%) in RPBE. On average rev-vdW-DF2 put the 7 from the gas 0.56 eV (77%) too low, the 5 splittings on the surface 0.29 eV (31%) too low and the 3 recombinations 0.28 eV (22%) too high. In rev-vdW-DF2, 29 differences between them of over 0.2 eV (0.87 on average) were 58% off, and 86% had the right sign. So rev-vdW-DF2 missed our pass mark (0.2 eV and 25%, with differences under 50% off and 85% right in sign). RPBE met it. Trends between faces are barely tested. No measured case had a halogen, a precursor or a large ligand, or was on Mo or a silicide.", "A random 162 steps were searched again on PET-MAD alone, about three times as hard and from another seed. In rev-vdW-DF2 its top was over 0.1 eV lower (about 14% of a typical barrier) in 24, and that much higher in 11. Only 10 of the lower ones were converged saddles that lead to the products, and those were at most 0.5 eV lower.", "As a test of the program alone, VASP made r²SCAN+rVV10 single points on the same structures for 1099 steps of smaller fragments without spin. Its barriers differed from our DFT code's by a mean 0.004 eV (0.6% of their mean size), and by at most 0.03."], "outcome": "The top is a saddle that was converged on DFT's forces, with a negative curvature along its mode. DFT relaxations from its two sides gave the structures before and after it. Those could stop at 0.05 eV/Å, so either may be a shelf and no true minimum.", "top_above_the_reactants_eV": {"rev-vdW-DF2": 1.54, "r²SCAN+rVV10": 1.61, "optB88-vdW": 1.63, "RPBE": 1.57, "range": "0.09 eV, 6% of their mean size (0.09 eV without RPBE)"}, "reaction_energy_eV": {"rev-vdW-DF2": 0.38, "r²SCAN+rVV10": 0.33, "optB88-vdW": 0.39, "RPBE": 0.25, "range": "0.14 eV, 41% of their mean size (0.06 eV without RPBE)", "signs": "agree"}, "rates": {"about": "By transition-state theory, at kT/h over the highest in free energy of the top and the two sides, with no tunnelling, diffusion or count of equivalent paths. Where two fragments meet, a constant is per site, and is to be multiplied by both coverages. The adsorbate's atoms vibrate harmonically on a rigid slab, with imaginary modes and those under 50 cm⁻¹ raised to that, which understates the entropy of what is loosely bound.", "°C": [200, 300, 400], "forward": {"rev-vdW-DF2_zero_point_change_to_the_top_eV": -0.12, "rev-vdW-DF2_prefactor_over_the_top_at_300_°C_per_s": "5.2e+12", "log10_rate_constant_per_s": {"rev-vdW-DF2": [-2.5, 0.2, 2.1], "r²SCAN+rVV10": [-3.3, -0.4, 1.6], "optB88-vdW": [-3.5, -0.6, 1.4], "RPBE": [-2.8, -0.1, 1.8], "range": [1.0, 0.8, 0.7], "range_without_RPBE": [1.0, 0.8, 0.7]}}, "backward": {"rev-vdW-DF2_zero_point_change_to_the_top_eV": -0.09, "rev-vdW-DF2_prefactor_over_the_top_at_300_°C_per_s": "3.0e+12", "log10_rate_constant_per_s": {"rev-vdW-DF2": [1.1, 3.1, 4.5], "r²SCAN+rVV10": [-0.2, 2.0, 3.6], "optB88-vdW": [0.2, 2.4, 3.9], "RPBE": [-0.7, 1.6, 3.2], "range": [1.8, 1.5, 1.3], "range_without_RPBE": [1.3, 1.1, 0.9]}}}, "in_rev-vdW-DF2": {"apart": {"CH2CCH*": "C to 3 Mo; C to 4 Mo; C to 1 Mo", "O*": "O to 3 Mo", "CHCCH*": "C to 2 Mo; C to 3 Mo (×2); H to 1 Mo", "OH*": "O to 2 Mo"}, "along_the_path": {"before": {"eV_against_the_top_on_the_structures_mesh": -1.42, "parting_C4–H5_Å": 1.1, "forming_H5–O7_Å": 2.57, "bonded": "C to 3 Mo; C to 4 Mo; C to 1 Mo; O to 2 Mo"}, "top": {"eV_against_the_top_on_the_structures_mesh": 0.0, "parting_C4–H5_Å": 1.48, "forming_H5–O7_Å": 1.25, "bonded": "C to 3 Mo (×2); C to 2 Mo; H to 1 Mo; O to 2 Mo"}, "after": {"eV_against_the_top_on_the_structures_mesh": -0.92, "parting_C4–H5_Å": 3.04, "forming_H5–O7_Å": 0.98, "bonded": "C to 3 Mo (×2); C to 4 Mo; O to 2 Mo"}}, "at_the_top": {"bonds_to_the_slab_Å": {"C1–Mo(s)": [2.17, 2.31, 2.32], "C3–Mo(s)": [2.15, 2.19, 2.41], "C4–Mo(s)": [2.19, 2.39], "H5–Mo(s)": [2.0], "O7–Mo(s)": [1.95, 2.14]}, "own_bonds_Å": {"C1–H2": 1.1, "C1–C3": 1.42, "C3–C4": 1.45, "C4–H6": 1.1, "H5–O7": 1.25}, "bader_charge_e": -2.28, "bader_charges_e": {"C1": -0.58, "H2": 0.06, "C3": -0.57, "C4": -0.58, "H5": 0.4, "H6": 0.05, "O7": -1.06}, "work_function_eV": {"clean": 4.45, "with_it": 4.46}, "d_band_centre_of_the_bonded_atoms_when_clean_eV": -0.2, "largest_move_of_a_slab_atom_Å": 0.25, "wavenumbers_cm-1": "1538i 202 249 294 314 330 410 441 528 568 571 665 773 868 998 1021 1080 1276 1474 2940 2966", "structure_Å": "C1 0.00 0.00 0.55; H2 -0.31 0.24 1.58; C3 0.49 -1.32 0.32; C4 0.46 -2.61 0.97; H5 -0.83 -2.37 1.64; H6 1.27 -2.86 1.68; O7 -2.07 -2.21 1.62; Mo(s) -1.12 -0.68 -1.36; Mo(s) -0.12 1.78 -0.67; Mo(s) 1.92 -0.03 -0.73; Mo(s) 0.93 -2.56 -1.38; Mo(s) -1.33 -3.47 0.06; Mo(s) -3.16 -1.48 0.19"}}, "run_times": ["a search for a fragment's poses with the learned potential PET-MAD (72 atoms): 247 s on 16 vCPUs (AMD EPYC).", "a search for a step's saddles with the learned potential PET-MAD (73 atoms): 1,049 s on 16 vCPUs (Intel Xeon).", "rev-vdW-DF2 search for a saddle and its ends in our DFT code, with the learned potential PET-MAD choosing the steps, 2 runs (73 atoms): 441 to 935 s each on 16 vCPUs (AMD EPYC).", "rev-vdW-DF2 relaxation of a slab in our DFT code (66 atoms): 29 s on 16 vCPUs (AMD EPYC).", "rev-vdW-DF2 single point on a slab in our DFT code, with a search for lower electronic states, 3 runs (66 to 73 atoms): 16 to 491 s each on 16 vCPUs (AMD EPYC, Intel Xeon).", "r²SCAN+rVV10 single point on a slab in our DFT code, with a search for lower electronic states, 2 runs (66 to 73 atoms): 117 to 161 s each on 16 vCPUs (AMD EPYC).", "optB88-vdW single point on a slab in our DFT code, with a search for lower electronic states, 2 runs (66 to 73 atoms): 36 to 123 s each on 16 vCPUs (AMD EPYC, Intel Xeon).", "RPBE single point on a slab in our DFT code, with a search for lower electronic states, 2 runs (66 to 73 atoms): 34 to 54 s each on 16 vCPUs (AMD EPYC).", "searches for saddles and their ends with a learned potential, and not DFT (73 atoms): 13 s on one shared H100.", "rev-vdW-DF2 force constants of an adsorbate by finite differences in our DFT code, 2 runs (73 atoms): 637 to 663 s each on 16 vCPUs (AMD EPYC, Intel Xeon)."]}